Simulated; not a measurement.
{"film": "amorphous In–Ga–Zn oxide (In:Ga:Zn = 4:1:1)", "defect": "one added H", "method": "Plane-wave PAW DFT in VASP 6.6.1, with the potentials In_d, Ga_d_GW, Zn, O and H, at 450 eV, in a periodic amorphous cell of about 72 metal atoms, made self-consistent at the one k-point (¼, ¼, ¼). Each run begins with a rough one in PBEsol, which in a charged cell gives a BRMIX warning, as it starts from neutral atoms. Every run is a single point at a structure that r²SCAN relaxed in our DFT code, in a cell that a learned potential had quenched. A defect's structure is a minimum from a search about one site. It needn't be the lowest there, nor its charge the stable one. The cell has one defect for about 100 O, and a uniform background cancels any charge. Its O are matched to the perfect film's by the least movement, which also names any vacant site, and a distance from the defect is from the nearest of that site and its H. r²SCAN and LAK are meta-GGAs, and HSE06 is a screened hybrid. A quadrupole coupling, as NMR sees it, is C_Q = eQV_zz/h, where V_zz is the largest principal value in size of the electric field gradient at the nucleus, with the atoms at rest and no spin. η is that tensor's asymmetry, from 0 to 1, and near 1 the sign of C_Q means little. Q is 2.85783 for ²H, −25.58 for ¹⁷O, 772 for ¹¹⁵In, 107 for ⁷¹Ga and 122 for ⁶⁷Zn, in mb (Pyykkö, Mol. Phys. 116, 1328, 2018), the last good to 8%. The cores are frozen, so their polarisation is left out. The atoms described are any H, any hydroxyl's O, the nearest metal to any H on metal and, where electrons are trapped, the nearby metal or pair of metals whose spheres gain most s electrons in r²SCAN. Beside an H, those must also match the metals that hold the electrons in our DFT code. If that leaves no O or no metal, the most changed one is added, which is that within 4 Å whose 1s level the defect moves most, up or down. In, Ga and Zn count as bonded to O within 2.65, 2.35 and 2.5 Å, and to H within 2.45, 2.2 and 2.25, and H to O within 1.3.", "film's_making": "The film is modelled by 7 cubic, periodic and stoichiometric cells of 174 atoms, with no surface and no hydrogen of their own. A learned potential cooled each from a melt, at 10 K/ps from 1,900 to 700 K, at no pressure. 1 more of this film's cells was dropped for beginning to crystallise. r²SCAN relaxed the cells to zero pressure, though a cube keeps a shear stress of about 1 GPa, and aged them: it put a vacancy (neutral, and +2) or a proton at each O, or a hydride beside each metal atom, relaxed, undid that and relaxed again, and kept any form that was over 0.04 eV lower with no O–O or metal–metal bond. A wider search can still find lower ones. A sputtered or ALD film isn't made so, and its structure may differ.", "known_errors": "Against PySCF's r²SCAN with all electrons in 11 small molecules, the gradients at In, Ga and Zn were on average 10 to 12% too small with the usual potentials, and 2 to 4% with semicore ones, which free the next s and p shells. With either they were about 4% too small at O, and 3% too large at H. In four cells of amorphous InGaZnO₄, semicore potentials raised In's by 10%, Ga's by 9% and Zn's by 4%. No value here is corrected for that. In five defects' cells with the usual potentials, a cutoff of 600 eV or four k-points moved an element's in r²SCAN by under 1% on average. No larger cell was tried, and no second code has repeated a film.", "lab_check": "Against seven measured couplings of Zn, Ga and O in crystalline oxides and hydroxides, r²SCAN's median miss was 20%, which misses our bar of 15%, LAK's 20% and HSE06's 18%. r²SCAN's were 20 to 26% too small at three Ga, 43% at the one Zn, and up to 17% too large at three O. With semicore potentials, which we tried afterwards, its median miss was 18%. We found none at In or H, or in a film.", "series": "Quadrupole couplings: added H atoms in amorphous In–Ga–Zn oxide (In:Ga:Zn = 4:1:1)", "cell": {"name": "cell 2, site 136", "atoms_with_no_defect": "In48 Ga12 Zn12 O102", "side_Å": 13.23, "film's_density_g/cm³": 6.37}, "charge": "−1", "hydrogen_is": "a hydroxyl", "atoms_within_4_Å_of_the_defect_or_described_below,_by_their_numbers_in_this_cell,_xyz_in_Å": "H 174: 0.00 0.00 0.00; O 131: -0.04 -0.93 0.38; O 135: 0.11 1.31 -0.78; In 8: 1.85 -1.14 1.42; In 30: -1.50 0.55 -2.05; Zn 65: -0.83 -0.70 2.43; In 35: 2.04 1.09 -1.56; In 31: 0.19 -2.34 -1.55; O 136: 1.58 -0.97 -2.14; Ga 54: -0.24 2.83 0.19; O 87: -2.83 0.16 -0.42; O 126: 3.09 0.06 0.16; O 113: 0.90 0.15 3.00; O 148: -2.01 2.67 0.54; O 141: -1.31 -3.23 -0.29; O 161: -2.32 0.65 2.57; In 17: -3.02 -1.82 0.11; O 110: 0.56 -2.41 2.54; Ga 49: -3.24 1.28 0.99; O 132: 0.61 3.15 1.79; O 114: 2.59 -2.72 0.07; O 129: -2.38 -2.03 2.11; Ga 53: -1.92 -1.29 -4.08", "about_this_form": ["Its H is bonded as at charge +1, and metals nearby trap the two further electrons. Except in Ga-rich films with no In, such forms nearly always lie over their site's form at +1 in HSE06, even with the Fermi level at the conduction edge."], "nuclei": [{"nucleus": "²H of atom 174", "is": "a hydroxyl's H", "neighbours_(and_how_many_O_each_metal_has)": "nearest O at 1.002 and 1.52 Å; its O has In at 2.16 Å (6 O), Zn at 2.21 Å (5 O), In at 2.40 Å (5 O)", "C_Q_MHz": {"r²SCAN": 0.179, "LAK": 0.175, "HSE06": 0.18}, "η": {"r²SCAN": 0.05, "LAK": 0.05, "HSE06": 0.05}}, {"nucleus": "¹⁷O of atom 131", "is": "a hydroxyl's O", "neighbours_(and_how_many_O_each_metal_has)": "In at 2.16 Å (6 O), Zn at 2.21 Å (5 O), In at 2.40 Å (5 O); H at 1.002 Å", "from_the_defect_Å": 1.0, "in_the_perfect_film": "Ga at 1.85 Å (5 O), In at 2.03 Å (4 O), In at 2.14 Å (6 O)", "moved_from_there_Å": 3.43, "in_the_perfect_film_in_r²SCAN": {"C_Q_MHz": 4.85, "η": 0.71}, "C_Q_MHz": {"r²SCAN": -2.75, "LAK": -3.08, "HSE06": -2.78}, "η": {"r²SCAN": 0.58, "LAK": 0.49, "HSE06": 0.61}}, {"nucleus": "¹¹⁵In of atom 30", "is": "a metal with a share of the trapped electrons", "neighbours": "O at 2.02, 2.14 and 2.19 Å; nearest metal Ga at 2.77 Å", "from_the_defect_Å": 2.6, "in_the_perfect_film": "O at 1.99, 2.03, 2.05 and 2.06 Å; nearest metal Ga at 3.06 Å", "moved_from_there_Å": 0.56, "s_electrons_gained_in_r²SCAN": 0.14, "in_the_perfect_film_in_r²SCAN": {"C_Q_MHz": -129, "η": 0.81}, "C_Q_MHz": {"r²SCAN": -364, "LAK": -375, "HSE06": -388}, "η": {"r²SCAN": 0.65, "LAK": 0.62, "HSE06": 0.63}}, {"nucleus": "⁷¹Ga of atom 53", "is": "a metal with a share of the trapped electrons", "neighbours": "O at 1.94, 1.97, 2.01 and 2.02 Å; nearest metal In at 2.77 Å", "from_the_defect_Å": 4.69, "in_the_perfect_film": "O at 1.85, 1.90, 1.94, 2.00 and 2.07 Å; nearest metal Ga at 2.84 Å", "moved_from_there_Å": 0.28, "s_electrons_gained_in_r²SCAN": 0.06, "in_the_perfect_film_in_r²SCAN": {"C_Q_MHz": -12.1, "η": 0.16}, "C_Q_MHz": {"r²SCAN": 16.9, "LAK": 17.5, "HSE06": 17.4}, "η": {"r²SCAN": 0.29, "LAK": 0.17, "HSE06": 0.29}}], "other_atoms_within_4_Å": {"columns": "the atom (and its neighbours), its distance from the defect in Å, C_Q in MHz in the perfect film in r²SCAN, the same here in r²SCAN, LAK and HSE06, and η here in r²SCAN", "rows": ["O 135 (In2Ga) 1.52 3.84 3.58 3.31 3.78 0.70", "In 8 (6 O) 2.59 281 161 159 169 0.48", "Zn 65 (5 O, was 4 O) 2.66 46.8 29.6 30.5 29.8 0.40", "In 35 (6 O) 2.79 -133 -111 -110 -118 0.80", "In 31 (5 O, was 6 O) 2.82 367 -304 -303 -322 0.79", "O 136 (In3, was In4) 2.83 -2.63 3.66 3.42 -3.88 0.99", "Ga 54 (4 O) 2.84 -12.9 10.5 10.5 10.9 0.41", "O 87 (In2Ga) 2.87 4.46 5.09 4.67 5.33 0.26", "O 126 (In4) 3.09 2.48 2.62 2.45 2.77 0.49", "O 113 (In2Zn2, was In2Zn) 3.14 5.90 3.12 2.95 3.28 0.68", "O 148 (InGa2) 3.38 4.29 5.11 4.76 5.33 0.62", "O 141 (In4) 3.50 -1.57 -2.69 -2.57 -2.78 1.00", "O 161 (In2GaZn) 3.52 2.77 2.45 2.31 2.49 0.53", "In 17 (5 O) 3.53 82 163 161 170 0.55", "O 110 (In3Zn) 3.55 1.50 -2.93 -2.69 -3.13 0.79", "Ga 49 (5 O) 3.62 -12.1 -13.7 -13.8 -14.3 0.43", "O 132 (InGaZn2) 3.67 3.13 -2.98 -2.74 -3.20 0.84", "O 114 (In4) 3.76 -1.96 -1.35 1.23 -1.45 1.00", "O 129 (In3Zn) 3.77 2.46 2.68 2.50 2.86 0.20"]}, "run_times": ["r²SCAN ground state, with core levels and field gradients, in VASP, 2 runs (174 to 175 atoms): 710 to 924 s each on 16 vCPUs (AMD EPYC, Intel Xeon).", "LAK ground state, with core levels and field gradients, in VASP (175 atoms): 901 s on 16 vCPUs (Intel Xeon).", "HSE06 ground state, with core levels and field gradients, in VASP (175 atoms): 3,538 s on 16 vCPUs (AMD EPYC)."]}